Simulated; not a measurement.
{"material": "amorphous SiO₂/largely crystalline HfO₂ with an oxide layer of 75% Gd and 25% V", "family": "dipole layers between amorphous silica and largely crystalline hafnia", "design": {"dopant": "V", "codopant": "Gd", "share": 75}, "added_cations_1e14_per_cm2": {"Gd": 5.44, "V": 1.81}, "method": "Learned potentials made this structure. NEP89 quenched the two films, and PET-MAD relaxed them, and then, with every mass set to 25 u, melted the middle of the stack at 5000 K, held it at 3200 K for 4.5 ps, cooled it to 1400 K in 9 ps and then to 100 K, and relaxed it. r²SCAN in VASP at 420 eV (PAW, Γ point, dipole correction) then relaxed it for up to 12 steps, towards 0.12 eV/Å. Atoms tagged 0 stayed where the potentials put them, and those tagged 2 moved as one body. A threshold shift is the vacuum step of a blank, which is the same stack with a layer of HfO₂, less this stack's. The learned potential is poor for open 4f shells, so it melted Y in place of Gd, and only the DFT relaxation tells the two apart. There Gd is trivalent, with its 4f electrons held in the core, so their levels are left out of the gap. Our DFT code has no PAW file of Eu, Gd or Yb with 4f in the core, so VASP calculated these cells. The undoped ones are our DFT code's.", "check_against_measurements": "This method missed its check: for six elements, differences between mean shifts were 0.32 V off, where 0.25 was allowed and predicting no change gives 0.44. That supports a large change's direction, and not its size. The other quantities are unchecked. Measured with Gd alone, in other stacks: about −0.35 V from a cap of unknown dose, though +0.11 V without the gate's silicon overlayer (Caraveo-Frescas et al., Applied Physics Letters, 2012). No measured shift was compared for V.", "limits": "There is no silicon channel, gate metal or fixed charge, and the layer was put at the interface by hand. The potentials have no explicit long-range electrostatics. PET-MAD's energies favour large dipoles more than r²SCAN's do, so it probably exaggerates differences between layers. The slab's free faces can set its gap. The melt's height is fixed by an assumed volume for each oxide, which the added thickness mostly repeats.", "note": "This is one small glass. Its step scatters from glass to glass by 0.6 to 1.2 V, depending on the layer, so only the mean of many is a prediction. A state's shares are of its weight inside VASP's PAW spheres, and another division would give other shares.", "zero_of_the_shifts": "The blank only adds HfO₂ to HfO₂, which should shift nothing, yet its vacuum step lies 0.26 ± 0.05 V from that of the stack with no layer, for an unknown cause. So the zero of these shifts is unsure by about that much, and those from the blank were mostly more negative than the measured ones.", "threshold_shift_of_all_cells_V": {"mean": -0.349, "standard_error": 0.066, "cells": 128, "mean_from_the_stack_with_no_layer": -0.084}, "r2SCAN": {"vacuum_step_hafnia_less_silica_eV": -0.769, "slab_gap_eV": 2.009, "highest_filled_state_shares": {"O": 0.88, "Si": 0.0, "Hf": 0.09, "Gd": 0.03, "V": 0.0}, "lowest_empty_state_shares": {"O": 0.17, "Si": 0.0, "Hf": 0.03, "Gd": 0.02, "V": 0.78}, "threshold_shift_V": -0.247, "largest_force_left_eV_per_angstrom": 0.129, "dopants": {"Gd": {"effective_coordination_number": 5.32, "oxygen_bond_angstrom": 2.276, "share_of_its_oxygens_on_Si": 0.2, "share_of_its_oxygens_on_Hf": 0.64}, "V": {"effective_coordination_number": 4.18, "oxygen_bond_angstrom": 1.747, "share_of_its_oxygens_on_Si": 0.11, "share_of_its_oxygens_on_Hf": 0.44}}, "Si_O_Si_bridges": 45, "oxygens_on_one_Si": 6, "O_O_bonds": 0}, "structure_from_the_learned_potentials": {"cell_angstrom": [10.5, 10.5, 29.0], "elements": "O Si O O O Si Si Si Si O O Si O O O O Si O O O O O O Si O Si O O O O O Si O O O O Si O O Si O O Si O Si Si O O O Si Si Si Si O Si Si O Si O O O Si Si O O O O O O O O O O Hf O O O Hf Hf Hf O O O Hf O O O O Hf Hf Hf Hf O Hf Hf O O O O O Hf Hf O O O Hf Hf Hf O O O O O O O Hf O O O O O O O Hf O O Hf Hf Hf O O Hf O O O O Hf O O O O O O Hf O O O O O Gd O O O O V Gd Gd Gd O Gd O O V O O Gd", "tags": "1001110111111100000110001101011101111010101110000101000111010000011100012222111221212111111121221122212122212222111211122112121221112211221122121111111111111111111111", "positions_angstrom": [[5.097, 1.777, 12.173], [4.524, 10.298, 5.666], [1.972, 4.996, 6.212], [3.024, 0.046, 9.392], [8.902, 8.572, 12.939], [3.908, 5.894, 11.964], [3.104, 3.962, 6.782], [8.623, 7.521, 11.726], [5.71, 8.452, 11.137], [1.323, 8.655, 9.961], [1.748, 3.46, 10.268], [2.073, 9.99, 10.594], [1.086, 4.386, 14.47], [9.805, 2.94, 10.452], [4.598, 0.019, 7.304], [3.506, 0.895, 5.003], [0.924, 6.164, 6.677], [7.426, 4.479, 6.059], [9.435, 8.549, 8.376], [3.696, 1.77, 18.352], [7.236, 7.959, 10.959], [1.912, 10.171, 6.607], [0.801, 6.593, 8.246], [9.848, 1.529, 6.01], [1.908, 0.755, 15.954], [0.546, 3.514, 11.346], [3.828, 8.836, 5.442], [7.63, 2.196, 9.405], [4.62, 3.964, 6.115], [2.73, 6.108, 13.052], [3.236, 5.613, 10.525], [0.11, 7.754, 9.267], [3.237, 8.404, 7.96], [6.673, 4.416, 14.112], [4.158, 0.139, 14.177], [4.819, 7.23, 11.759], [5.263, 3.278, 11.441], [7.57, 10.186, 7.259], [0.613, 2.429, 12.62], [2.565, 8.672, 6.486], [0.803, 0.289, 11.221], [9.697, 3.078, 6.417], [1.207, 5.599, 13.42], [5.724, 9.686, 12.25], [4.487, 0.257, 12.61], [2.15, 1.126, 5.886], [9.974, 0.565, 7.323], [9.91, 5.659, 6.293], [6.497, 2.114, 6.646], [3.114, 4.185, 9.784], [7.138, 0.727, 6.076], [8.818, 1.625, 10.357], [8.919, 4.444, 6.765], [8.658, 4.427, 8.383], [4.135, 9.626, 8.589], [7.319, 3.798, 9.254], [5.188, 9.032, 9.686], [10.437, 0.912, 12.447], [6.092, 4.233, 8.261], [3.175, 10.089, 11.833], [2.488, 2.455, 6.782], [8.942, 10.105, 8.141], [6.124, 3.7, 6.718], [1.508, 7.546, 6.003], [8.492, 1.073, 5.231], [6.68, 3.931, 10.804], [9.003, 0.188, 9.641], [9.758, 7.249, 10.579], [3.309, 4.565, 8.247], [6.03, 0.002, 5.13], [0.724, 1.404, 5.153], [4.274, 3.129, 10.173], [3.708, 2.774, 22.179], [5.458, 3.891, 22.461], [0.211, 5.301, 21.979], [5.451, 5.262, 23.93], [2.023, 9.39, 20.246], [7.292, 0.323, 19.943], [7.237, 5.637, 19.761], [7.211, 1.308, 23.57], [7.208, 0.051, 21.988], [7.364, 1.718, 18.28], [1.957, 0.012, 23.942], [5.388, 2.944, 18.717], [7.205, 8.025, 22.171], [5.478, 9.456, 20.276], [3.632, 7.032, 18.242], [0.243, 9.503, 18.322], [1.97, 8.217, 18.447], [3.694, 0.338, 19.876], [0.204, 5.688, 19.936], [2.046, 2.973, 18.607], [3.696, 5.302, 21.979], [9.111, 2.907, 18.7], [8.961, 3.89, 22.464], [8.954, 5.265, 23.931], [2.253, 8.576, 16.179], [5.502, 6.649, 20.026], [8.963, 0.012, 23.94], [5.458, 0.013, 23.944], [5.455, 9.143, 22.471], [3.706, 5.678, 19.826], [3.705, 0.05, 21.987], [0.268, 1.805, 18.414], [0.21, 2.775, 22.181], [3.701, 6.553, 23.564], [1.958, 3.892, 22.467], [0.273, 0.322, 19.863], [0.21, 0.052, 21.983], [0.204, 8.026, 22.174], [5.462, 2.455, 23.99], [1.95, 7.705, 23.994], [8.861, 4.184, 20.317], [3.593, 9.681, 18.146], [5.507, 1.448, 20.068], [3.709, 1.306, 23.57], [5.563, 4.151, 20.335], [8.897, 9.391, 20.216], [7.744, 0.793, 15.56], [1.961, 2.455, 23.997], [5.456, 7.702, 23.992], [0.256, 7.0, 17.85], [8.992, 8.655, 16.097], [7.203, 6.555, 23.56], [6.618, 7.179, 14.409], [7.201, 5.301, 21.975], [3.434, 10.16, 16.069], [8.956, 9.143, 22.467], [0.21, 1.304, 23.571], [9.002, 1.456, 20.175], [9.031, 6.774, 19.91], [9.0, 8.253, 18.316], [7.212, 2.776, 22.176], [8.951, 7.705, 23.991], [7.123, 4.239, 18.156], [1.951, 4.22, 20.284], [1.954, 9.143, 22.467], [3.704, 8.026, 22.18], [0.016, 0.283, 13.914], [7.328, 9.784, 18.157], [1.955, 5.263, 23.941], [8.959, 2.456, 23.997], [5.688, 2.054, 16.606], [0.204, 6.557, 23.564], [0.034, 4.413, 18.445], [7.331, 7.051, 18.157], [4.698, 4.51, 12.366], [1.683, 3.538, 16.743], [8.884, 1.132, 11.934], [7.372, 3.612, 16.019], [8.332, 6.066, 12.463], [1.881, 6.78, 19.978], [0.531, 4.984, 12.028], [8.588, 5.507, 15.392], [7.57, 5.83, 14.037], [0.709, 2.321, 15.246], [5.49, 8.21, 18.443], [7.525, 9.138, 14.539], [5.661, 9.778, 16.297], [0.207, 5.232, 16.372], [1.99, 1.429, 20.166], [9.372, 3.118, 16.442], [6.686, 0.621, 16.814], [3.83, 4.26, 18.426], [0.522, 6.82, 14.241], [0.371, 8.834, 15.041]]}, "structure_after_r2SCAN": {"cell_angstrom": [10.5, 10.5, 29.0], "elements": "O Si O O O Si Si Si Si O O Si O O O O Si O O O O O O Si O Si O O O O O Si O O O O Si O O Si O O Si O Si Si O O O Si Si Si Si O Si Si O Si O O O Si Si O O O O O O O O O O Hf O O O Hf Hf Hf O O O Hf O O O O Hf Hf Hf Hf O Hf Hf O O O O O Hf Hf O O O Hf Hf Hf O O O O O O O Hf O O O O O O O Hf O O Hf Hf Hf O O Hf O O O O Hf O O O O O O Hf O O O O O Gd O O O O V Gd Gd Gd O Gd O O V O O Gd", "tags": "1001110111111100000110001101011101111010101110000101000111010000011100012222111221212111111121221122212122212222111211122112121221112211221122121111111111111111111111", "positions_angstrom": [[5.25, 1.83, 12.097], [4.524, 10.298, 5.666], [1.972, 4.996, 6.212], [3.055, 0.069, 9.386], [9.143, 8.678, 12.568], [4.089, 5.959, 11.886], [3.104, 3.962, 6.782], [8.711, 7.54, 11.529], [5.858, 8.476, 10.995], [1.326, 8.71, 9.967], [1.824, 3.512, 10.304], [2.116, 10.032, 10.6], [1.414, 4.487, 14.284], [9.859, 2.98, 10.443], [4.598, 0.019, 7.304], [3.506, 0.895, 5.003], [0.924, 6.164, 6.677], [7.426, 4.479, 6.059], [9.435, 8.549, 8.376], [4.208, 1.879, 18.054], [7.364, 7.997, 10.715], [1.912, 10.171, 6.607], [0.801, 6.593, 8.246], [9.848, 1.529, 6.01], [2.211, 0.602, 15.631], [0.591, 3.59, 11.342], [3.828, 8.836, 5.442], [7.646, 2.221, 9.418], [4.62, 3.964, 6.115], [2.884, 6.286, 12.894], [3.41, 5.658, 10.454], [0.154, 7.77, 9.231], [3.237, 8.404, 7.96], [6.711, 4.832, 14.238], [4.498, 0.213, 14.063], [5.044, 7.251, 11.692], [5.355, 3.331, 11.404], [7.57, 10.186, 7.259], [0.639, 2.493, 12.617], [2.565, 8.672, 6.486], [0.876, 0.378, 11.21], [9.697, 3.078, 6.417], [1.395, 5.749, 13.292], [5.858, 9.763, 12.006], [4.664, 0.298, 12.481], [2.15, 1.126, 5.886], [9.974, 0.565, 7.323], [9.91, 5.659, 6.293], [6.497, 2.114, 6.646], [3.186, 4.212, 9.785], [7.138, 0.727, 6.076], [8.858, 1.665, 10.344], [8.919, 4.444, 6.765], [8.658, 4.427, 8.383], [4.135, 9.626, 8.589], [7.336, 3.822, 9.24], [5.232, 8.996, 9.579], [10.484, 0.962, 12.43], [6.092, 4.233, 8.261], [3.253, 10.155, 11.826], [2.488, 2.455, 6.782], [8.942, 10.105, 8.141], [6.124, 3.7, 6.718], [1.508, 7.546, 6.003], [8.492, 1.073, 5.231], [6.754, 4.013, 10.784], [9.03, 0.222, 9.633], [9.836, 7.105, 10.45], [3.309, 4.565, 8.247], [6.03, 0.002, 5.13], [0.724, 1.404, 5.153], [4.346, 3.155, 10.156], [4.301, 2.956, 21.906], [6.051, 4.073, 22.188], [0.804, 5.483, 21.706], [6.044, 5.444, 23.657], [2.59, 9.567, 20.017], [7.848, 0.502, 19.693], [7.822, 5.786, 19.511], [7.804, 1.49, 23.297], [7.802, 0.234, 21.715], [7.912, 1.907, 18.061], [2.55, 0.194, 23.669], [5.912, 3.106, 18.472], [7.798, 8.207, 21.898], [6.083, 9.631, 20.021], [4.203, 7.139, 18.041], [0.868, 9.636, 18.042], [2.578, 8.331, 18.282], [4.255, 0.509, 19.639], [0.802, 5.854, 19.694], [2.585, 3.137, 18.373], [4.289, 5.484, 21.706], [9.68, 3.059, 18.462], [9.554, 4.072, 22.19], [9.548, 5.447, 23.658], [2.973, 8.638, 16.073], [6.1, 6.794, 19.764], [9.556, 0.194, 23.667], [6.051, 0.195, 23.67], [6.048, 9.325, 22.198], [4.299, 5.811, 19.597], [4.298, 0.232, 21.714], [0.819, 1.919, 18.102], [0.803, 2.957, 21.908], [4.294, 6.735, 23.291], [2.552, 4.074, 22.194], [0.846, 0.472, 19.584], [0.803, 0.235, 21.71], [0.797, 8.209, 21.901], [6.055, 2.637, 23.717], [2.544, 7.887, 23.721], [9.429, 4.346, 20.046], [4.161, 9.804, 17.987], [6.051, 1.612, 19.795], [4.302, 1.488, 23.297], [6.115, 4.318, 20.08], [9.488, 9.568, 19.939], [8.259, 1.114, 15.38], [2.554, 2.637, 23.724], [6.049, 7.885, 23.719], [0.844, 7.141, 17.693], [9.544, 8.817, 16.007], [7.796, 6.738, 23.286], [7.071, 7.594, 14.486], [7.794, 5.483, 21.702], [3.94, 10.338, 15.97], [9.549, 9.325, 22.194], [0.803, 1.486, 23.298], [9.591, 1.607, 19.904], [9.62, 6.921, 19.7], [9.586, 8.402, 18.13], [7.805, 2.958, 21.904], [9.544, 7.887, 23.718], [7.632, 4.393, 17.909], [2.545, 4.389, 20.051], [2.547, 9.325, 22.194], [4.297, 8.208, 21.907], [0.03, 0.264, 13.867], [7.883, 9.974, 17.911], [2.548, 5.445, 23.668], [9.552, 2.638, 23.724], [6.146, 2.215, 16.442], [0.797, 6.739, 23.291], [0.681, 4.506, 18.26], [7.961, 7.188, 17.928], [4.789, 4.545, 12.342], [2.246, 3.618, 16.483], [8.926, 1.191, 11.93], [7.811, 3.687, 15.772], [8.34, 6.171, 12.364], [2.479, 6.934, 19.797], [0.603, 5.087, 11.975], [8.987, 5.621, 15.173], [7.777, 6.123, 14.042], [1.106, 2.401, 15.159], [6.075, 8.342, 18.166], [8.236, 9.471, 14.349], [6.167, 9.997, 16.074], [0.635, 5.385, 16.174], [2.537, 1.601, 19.891], [9.881, 3.341, 16.303], [7.191, 0.801, 16.643], [4.36, 4.382, 18.197], [0.805, 6.968, 14.188], [1.018, 9.053, 15.132]]}, "run_times": ["melt and quench of 2 cells with the learned potential PET-MAD, 64 runs (166 atoms): 2,123 to 7,068 s each on 4 vCPUs (AMD EPYC, Intel Xeon).", "r²SCAN relaxation in VASP, 128 runs (166 atoms): 1,186 to 7,533 s each on 16 vCPUs (AMD EPYC, Intel Xeon).", "HSE06 single point in VASP, 4 runs (166 atoms): 1,596 to 2,105 s each on 16 vCPUs (AMD EPYC)."]}